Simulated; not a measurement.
{"formula": "Hf3InB", "space_group": "Pm-3m", "property": "electric field gradients and quadrupole couplings", "method": {"name": "r²SCAN", "program": "dft", "known_error": "In our tests on 74 crystals, 83 quadrupole couplings of various elements lay typically 10% from the measured ones, and within 25% four times in five, though small ones can be far off."}, "notes": ["The gradients are for atoms at rest. Vzz is the tensor's principal value of largest size. A coupling is the size of eQVzz/h, for the isotope's tabulated quadrupole moment Q (Stone, IAEA, INDC(NDS)-0833, 2021).", "Spin–orbit coupling is left out, which can move the gradients at and beside Hf and In. In our tests it moved some heavy elements' by next to nothing, and Bi's in Bi₂Se₃ by over half."], "values": {"sites": {"Hf": {"Vzz_1e21_V_per_m2": -62.5, "asymmetry": 0.0, "Vzz_axis": "along ⟨100⟩ (towards a neighbouring B)", "isotope": "177Hf", "quadrupole_coupling_size_MHz": 5093, "highest_NQR_line_MHz": 1091}, "In": {"Vzz_1e21_V_per_m2": 0.0}, "B": {"Vzz_1e21_V_per_m2": 0.0}}}, "structure": {"cell": {"a": 4.585}, "sites": [["Hf", "3c", 0, 0.5, 0.5], ["In", "1a", 0, 0, 0], ["B", "1b", 0.5, 0.5, 0.5]], "relaxed_in": "r²SCAN", "starting_structure": "a calculated one from the Alexandria database"}, "ground_state": {"method": "r²SCAN", "program": "dft", "energy_above_hull_meV_per_atom": 18, "magnetic_order": "none"}, "notes_on_the_results": {"notes": ["Among the atoms of Hf, Vzz lies along 3 different directions."]}, "run_times": {"this_property": ["r²SCAN single point with electric field gradients, 2 runs (5 atoms): 11 s (2,048 k-points) and 19 s (4,394 k-points) on 4 vCPUs (AMD EPYC)."]}}